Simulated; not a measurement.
{"material": "amorphous C₅₄Si₃₈H₈ at 2.134 g/cm³", "family": "covalent amorphous films", "design": {"base": "C", "second": "H", "second_percent": 8, "third": "Si", "third_percent": 38, "fourth": null, "fourth_percent": 0, "packing": 82}, "nominal_atomic_percent": {"C": 54.0, "H": 8.0, "Si": 38.0}, "method": "One cell of this glass, which learned potentials quenched from the melt and DFT then relaxed. One cell's values scatter about the glass's. Springs hindered gas molecules from forming while it was hot, and where there is Si they also hinder any O from bonding to C or H. The density is an input. So fast a quench leaves far more dangling bonds than a real film has, and the composition may really crystallise or unmix. VASP then calculated the cells in r²SCAN+rVV10 at one k-point, without spin. A cell counts as relaxed if no force is over 0.15 eV/Å. A learned potential proposes how the ions follow a strain or a field, and directions in which it slides are pinned. That can leave one cell's modulus a fifth too high. The moduli are Voigt's averages, an upper bound. Neighbours are counted within 0.4 Å of the sum of their covalent radii but not across four-membered rings, and their means are over the atoms other than hydrogen. The mean bond length averages each kind of bond's median, and leaves out bonds to hydrogen. The formation energy is from the elements' crystals and molecules, whose runs had their own cutoff and k-meshes, with no correction. The electrons' responses are plain r²SCAN's. The spectrum is of independent electrons on a finer mesh, with the empty bands raised by HSE06's shift. The index is at 633 nm, from ε∞ in a finite field, with that spectrum's dispersion. A defect's absorption can pull a cell's index below √ε∞.", "check_against_measurements": {"summary": "Against measurements on deposited films, at their measured densities, this method's mean error, and its root-mean-square error in a change, were: Young's modulus 15% high and 31% (9 cases, and 4 with no value); index 31% high and 76% (10 cases, and 7 with no value); dielectric constant κ 4% low and 23% (13 cases, and 1 with no value). Over amorphous materials of all sorts, they were 1% high and 2% for 50 bond lengths, and 1% high and 13% for 53 coordination numbers. The index did no better than predicting no change. No formation energy or thermal conductivity was compared.", "properties": {"Young's modulus": {"bar": "missed, with an error in a change of 31%, against a bar of 22% and 143% for predicting no change", "least_change_taken_as_resolved": "37%"}, "dielectric constant κ": {"bar": "missed, with an error in a change of 23%, against a bar of 15% and 40% for predicting no change", "least_change_taken_as_resolved": "27%"}, "mean bond length": {"bar": "missed, with an error in a change of 2.7% among films, against a bar of 2% and 22% for predicting no change", "least_change_taken_as_resolved": "4%"}, "mean coordination number": {"bar": "missed, with an error in a change of 13% (15% among films), against a bar of 10% and 69% for predicting no change", "least_change_taken_as_resolved": "17%"}}, "failed": {"refractive index": "an error in a change of 76%, against a bar of 3.5% and 18% for predicting no change"}}, "atoms_in_the_cell": {"C": 57, "H": 8, "Si": 40}, "density_g_per_cm3": 2.134, "youngs_modulus_gpa": 165.165, "mean_coordination": 3.753, "mean_bond_length_angstrom": 1.859, "formation_energy_ev_per_atom": 0.377, "pressure_gpa": -1.955, "bulk_modulus_gpa": 91.025, "shear_modulus_gpa": 68.958, "hse06_gap_between_levels_at_gamma_ev": 0.379, "failures": ["It gave no response to a field. Its gap in r²SCAN is under 0.25 eV, which is too narrow for a finite field."], "structure_from_the_learned_potential": {"cubic_cell_side_angstrom": 11.222, "positions_angstrom": {"C": [[10.746, 11.036, 4.271], [5.144, 3.928, 2.891], [8.411, 1.925, 0.059], [9.1, 11.069, 7.058], [6.324, 6.463, 5.572], [10.137, 2.64, 7.502], [0.771, 2.169, 9.906], [5.717, 9.514, 5.924], [0.335, 7.321, 8.196], [6.022, 5.366, 10.965], [7.804, 0.354, 4.96], [8.83, 5.598, 6.542], [4.753, 1.439, 6.68], [7.149, 4.958, 0.503], [1.976, 2.491, 10.838], [10.121, 2.4, 5.966], [2.303, 4.888, 3.55], [8.93, 7.617, 1.597], [0.967, 6.974, 1.717], [9.983, 4.734, 1.313], [8.96, 8.767, 8.05], [9.423, 4.695, 9.656], [1.924, 0.127, 6.297], [7.953, 5.111, 3.42], [8.639, 10.828, 1.918], [1.345, 5.078, 9.686], [4.125, 3.777, 9.016], [8.844, 7.626, 4.458], [4.32, 4.189, 5.96], [7.865, 10.786, 6.255], [6.056, 5.914, 8.128], [9.404, 6.134, 10.065], [9.257, 8.886, 4.414], [11.145, 1.356, 1.387], [0.798, 0.259, 7.213], [0.998, 8.375, 7.684], [7.016, 3.284, 9.251], [10.28, 9.225, 10.51], [3.066, 4.963, 0.636], [6.957, 3.173, 5.349], [1.886, 3.402, 2.989], [9.676, 9.867, 7.73], [1.276, 2.472, 4.044], [7.31, 2.323, 8.35], [7.057, 9.671, 6.518], [1.462, 4.353, 6.448], [9.273, 1.311, 10.218], [10.737, 5.067, 4.174], [9.393, 2.363, 3.246], [3.523, 6.963, 5.877], [11.068, 10.258, 10.066], [0.685, 7.521, 4.915], [4.257, 1.505, 5.132], [7.549, 8.628, 7.555], [11.208, 4.315, 0.734], [2.815, 10.217, 6.264], [1.988, 2.924, 6.933]], "H": [[2.969, 9.872, 7.305], [5.363, 6.153, 0.108], [6.843, 8.627, 8.397], [7.549, 10.858, 1.775], [1.865, 7.604, 1.81], [2.654, 1.641, 10.973], [6.804, 0.379, 4.511], [7.37, 1.569, 0.073]], "Si": [[9.266, 1.423, 1.634], [8.936, 10.574, 3.788], [8.51, 2.149, 4.864], [11.175, 1.331, 3.271], [10.802, 8.156, 2.003], [11.048, 9.089, 4.158], [10.542, 0.53, 6.0], [7.348, 6.734, 7.149], [2.049, 8.125, 6.119], [9.98, 7.679, 9.29], [1.091, 2.932, 1.275], [0.242, 10.024, 8.228], [6.581, 4.758, 2.292], [3.509, 4.368, 2.265], [0.72, 2.038, 8.028], [8.95, 6.084, 0.57], [5.158, 7.842, 5.387], [6.371, 2.229, 6.812], [5.164, 3.182, 4.572], [8.939, 1.424, 8.42], [3.794, 3.07, 7.425], [5.678, 4.614, 9.3], [10.07, 6.435, 5.264], [4.997, 5.746, 6.685], [7.822, 7.002, 3.037], [9.765, 4.501, 7.833], [0.718, 5.44, 7.969], [0.205, 3.639, 5.165], [2.853, 5.142, 5.351], [2.875, 4.047, 10.265], [9.275, 9.336, 0.877], [11.159, 3.951, 10.143], [0.924, 6.14, 3.479], [7.487, 5.02, 5.219], [1.412, 5.678, 0.365], [4.527, 10.93, 5.847], [9.526, 4.256, 2.999], [10.975, 0.838, 10.753], [8.14, 3.683, 10.685], [2.379, 1.723, 5.407]]}}, "structure_relaxed_by_dft": {"cubic_cell_side_angstrom": 11.222, "positions_angstrom": {"C": [[10.747, 11.001, 4.303], [5.156, 4.01, 2.883], [8.425, 1.738, 0.014], [9.079, 11.094, 7.071], [6.305, 6.478, 5.55], [10.142, 2.67, 7.504], [0.785, 2.193, 9.874], [5.703, 9.533, 5.967], [0.35, 7.354, 8.177], [5.988, 5.4, 10.993], [7.785, 0.357, 4.977], [8.85, 5.614, 6.502], [4.797, 1.548, 6.677], [7.116, 5.054, 0.519], [1.997, 2.495, 10.804], [10.091, 2.419, 5.951], [2.315, 4.725, 3.508], [9.041, 7.577, 1.666], [1.005, 6.955, 1.764], [9.743, 4.479, 1.126], [8.97, 8.787, 8.038], [9.479, 4.734, 9.625], [1.954, 0.214, 6.335], [7.976, 5.081, 3.429], [8.66, 10.764, 1.962], [1.366, 5.118, 9.68], [4.173, 3.815, 9.03], [8.786, 7.598, 4.42], [4.326, 4.193, 5.966], [7.833, 10.807, 6.287], [6.135, 5.843, 8.101], [9.467, 6.183, 10.089], [9.213, 8.857, 4.512], [11.15, 1.305, 1.375], [0.748, 0.323, 7.189], [0.999, 8.434, 7.659], [7.14, 3.322, 9.396], [10.292, 9.246, 10.489], [3.006, 4.988, 0.621], [6.975, 3.209, 5.348], [1.737, 3.383, 3.031], [9.662, 9.895, 7.726], [1.228, 2.439, 4.037], [7.324, 2.385, 8.423], [7.054, 9.68, 6.542], [1.448, 4.378, 6.424], [9.317, 1.281, 10.207], [10.706, 4.977, 4.048], [9.383, 2.292, 3.238], [3.469, 6.922, 5.833], [11.113, 10.275, 10.059], [0.572, 7.304, 4.926], [4.3, 1.589, 5.122], [7.55, 8.621, 7.568], [11.188, 4.307, 0.727], [2.925, 10.493, 6.403], [1.986, 2.954, 6.925]], "H": [[2.886, 9.739, 7.19], [5.293, 6.156, 0.146], [6.854, 8.638, 8.426], [7.57, 10.775, 1.786], [1.942, 7.533, 1.862], [2.701, 1.657, 10.897], [6.793, 0.379, 4.499], [7.349, 1.557, 11.129]], "Si": [[9.25, 1.335, 1.636], [8.92, 10.543, 3.835], [8.482, 2.148, 4.865], [11.14, 1.283, 3.268], [10.852, 8.156, 2.074], [11.015, 9.045, 4.258], [10.517, 0.552, 6.006], [7.367, 6.749, 7.119], [1.838, 7.702, 6.181], [9.998, 7.715, 9.272], [1.059, 2.896, 1.244], [0.247, 10.07, 8.207], [6.545, 5.008, 2.333], [3.612, 4.575, 2.203], [0.708, 2.067, 7.997], [8.991, 6.128, 0.573], [5.129, 7.855, 5.42], [6.39, 2.378, 6.882], [5.193, 3.22, 4.564], [8.937, 1.45, 8.38], [3.799, 3.092, 7.445], [5.756, 4.603, 9.338], [10.003, 6.351, 5.155], [5.032, 5.706, 6.704], [7.76, 6.986, 2.994], [9.761, 4.534, 7.808], [0.709, 5.462, 7.959], [0.16, 3.637, 5.168], [2.861, 5.091, 5.329], [2.892, 4.096, 10.23], [9.375, 9.314, 0.921], [11.196, 3.966, 10.122], [0.905, 6.021, 3.441], [7.486, 5.028, 5.197], [1.298, 5.659, 0.376], [4.601, 11.039, 5.908], [9.457, 4.164, 2.91], [11.041, 0.824, 10.749], [8.308, 3.782, 10.873], [2.409, 1.795, 5.416]]}}, "run_times": ["melt and quenches on learned NEPs in LAMMPS, and an anneal on PET-MAD-S 1.6, 6 runs (104 to 109 atoms): 4,660 to 5,238 s each on 4 vCPUs (AMD EPYC).", "r²SCAN+rVV10 relaxation in VASP, 6 runs (104 to 109 atoms): 551 to 1,712 s each on 16 vCPUs (AMD EPYC, Intel Xeon).", "r²SCAN response to a field in VASP, with no result, 2 runs: 116 to 117 s each on 16 vCPUs (AMD EPYC).", "r²SCAN+rVV10 elastic constants in VASP, 6 runs (104 to 109 atoms): 1,016 to 1,944 s each on 16 vCPUs (AMD EPYC).", "HSE06 levels in VASP, 4 runs (105 to 109 atoms): 116 to 176 s each on 16 vCPUs (AMD EPYC).", "r²SCAN optical spectrum in VASP, 4 runs (105 to 109 atoms): 286 to 774 s each on 16 vCPUs (AMD EPYC, Intel Xeon).", "r²SCAN response to a field in VASP, 2 runs (105 to 109 atoms): 2,015 to 3,706 s each on 16 vCPUs (AMD EPYC).", "r²SCAN response to a field in VASP (again, by damped steps, as the Born charges had missed their sum rule), with no result: 8,854 s on 16 vCPUs (AMD EPYC).", "r²SCAN+rVV10 force constants in VASP, 2 runs (105 to 109 atoms): 635 to 1,051 s each on 16 vCPUs (AMD EPYC).", "r²SCAN response to a field in VASP (again, by damped steps, as the Born charges had missed their sum rule) (109 atoms): 3,862 s on 16 vCPUs (AMD EPYC)."]}